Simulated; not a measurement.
{"material": "La(001) on BaF₂(111) (fluorite structure)", "family": "metal films on oxides and halides", "design": {"metal": "La(001)", "substrate": "BaF2(111)"}, "interface": "La(001) on BaF₂(111) (fluorite structure)", "metal_structure": "fcc", "model": "A clean film on a clean face, at 0 K. It is strained to a common cell with at least six of its atoms to a layer, and never to a smaller one or a multiple of that, even where the two lattices match, so it usually meets the face at many different sites. The work of adhesion is the work to part them, or twice the metal's surface energy if that is less. The contact angle follows from it by the Young–Dupré equation.", "method": "r²SCAN+rVV10 with PAW at 450 eV, in the DFT code. The learned potential PET-MAD searched for the face's reconstruction and the film's placing, and DFT relaxed the lowest that it found, with the ceramic's lower half held and the film's outer layers rigid. There is no dipole correction. Each material's crystal and surface energy, and an insulator's band edges, were calculated once beforehand, and aren't among this design's timed runs.", "check_against_measurements": {"summary": "The work of adhesion was compared with published wetting, mostly read at second hand (Harding 1970, Ogino 1973, Li 1992, Gladkikh 2015, and others). Nearly all is of liquid drops, whose works were divided by 0.78, the median ratio of the liquids' measured tensions to the calculated surface energies. On 46 pairs, changes were 0.73 J/m² off, against 0.84 for predicting none, but changes of substrate alone were no better than predicting none, and Fe, Co and Ni on silica came out about 1 J/m² too low. So the least change is supported only for a change of metal. A single contact angle, fitted to all pairs, does better, at 0.60. Pairs that reacted in the laboratory were left out, though some are allowed here, such as Ti on MgO. The angle was not scored, and the height and the barrier are unchecked. Three pairs that were found later, on Y₂O₃ and BaTiO₃, were missed by 0.4 to 0.6 J/m², and leave those figures nearly as they are. Only 16 of the listed crystals were compared, so the rest are unchecked, as are films of Sb, Bi and compounds.", "properties": {"work of adhesion": {"bar": "missed, with an error in a change of 0.73 J/m² where at most 0.45 was allowed, and 73% of signs right where 80% were needed", "least_change_taken_as_resolved": "0.8 J/m²"}}, "failed": {"a work of adhesion's change between two substrates": "an error in a change of 0.68 J/m², against a bar of 0.45 and 0.60 for predicting no change"}}, "work_of_adhesion_J_per_m2": 0.67, "work_to_part_J_per_m2": 0.67, "work_to_part_before_sides_relax_J_per_m2": 0.85, "work_to_part_by_PET_MAD_J_per_m2": 0.7, "given_back_as_sides_relax_J_per_m2": {"film": 0.13, "ceramic": 0.04}, "contact_angle_degrees": 101, "metal_surface_energy_J_per_m2": 0.84, "ceramic_surface_energy_mean_of_both_faces_J_per_m2": 0.43, "first_layer_above_highest_ceramic_atom_angstrom": 2.54, "first_layer_to_nearest_ceramic_atom": {"La–F": {"least_angstrom": 2.5, "mean_angstrom": 2.77, "film_atoms": 6, "film_atoms_near_the_least": 5, "near_means_within_angstrom": 0.35}, "La–Ba": {"least_angstrom": 3.95, "mean_angstrom": 4.12, "film_atoms": 6, "film_atoms_near_the_least": 6, "near_means_within_angstrom": 0.35}}, "in_the_top_angstrom_of_a_cell_of_the_bare_face": "1 F and 1 Ba", "area_angstrom2": 82.2, "film_principal_strains": [0.0202, -0.0183], "angle_as_laid_between_film_shortest_in_plane_bond_and_face_shortest_repeat_degrees": 0.0, "k_mesh": [4, 3, 1], "electron_barrier_with_HSE06_edges_eV": 1.48, "ceramic_HSE06_gap_on_its_mesh_eV": 8.87, "barrier_range_over_the_middle_atoms_eV": 0.28, "barrier_definition": "The bulk's HSE06 conduction edge, lined up on the electrostatic potential at the slab's middle atoms, less the slab's r²SCAN+rVV10 Fermi level. The range is the span of those atoms' line-ups. That span is between single sites of a thin, relaxed slab, and isn't the mean's error. In 173 test designs the innermost atoms alone moved the mean by at most about 0.25 eV.", "bulk_HSE06_and_r2SCAN_edges_seconds_on_16_CPUs": 5, "structure_relaxed_by_PET_MAD": {"cell_angstrom": [[6.535, 3.773, 0.0], [-2.178, 11.319, 0.0], [0.0, 0.0, 30.681]], "elements": ["F", "F", "F", "F", "F", "Ba", "Ba", "Ba", "Ba", "Ba", "F", "F", "F", "F", "F", "F", "F", "F", "F", "F", "Ba", "Ba", "Ba", "Ba", "Ba", "F", "F", "F", "F", "F", "F", "F", "F", "F", "F", "Ba", "Ba", "Ba", "Ba", "Ba", "F", "F", "F", "F", "F", "La", "La", "La", "La", "La", "La", "La", "La", "La", "La", "La", "La", "La", "La", "La", "La", "La", "La", "La", "La", "La", "La", "La", "La"], "positions_angstrom": [[4.362, 10.062, 5.5], [0.006, 10.062, 5.5], [2.184, 13.835, 5.5], [0.006, 2.515, 5.5], [2.184, 6.288, 5.5], [2.18, 8.804, 6.322], [4.359, 12.577, 6.322], [0.002, 12.577, 6.322], [4.359, 5.03, 6.322], [0.002, 5.03, 6.322], [0.006, 7.547, 7.232], [2.184, 11.32, 7.232], [-2.172, 11.32, 7.232], [2.184, 3.774, 7.232], [4.363, 7.547, 7.232], [2.18, 8.805, 8.972], [4.358, 12.578, 8.972], [2.18, 1.259, 8.972], [4.358, 5.032, 8.972], [0.002, 5.032, 8.972], [-0.0, 7.546, 9.886], [2.178, 11.319, 9.886], [0.0, 0.0, 9.886], [2.178, 3.773, 9.886], [4.357, 7.546, 9.886], [4.356, 10.057, 10.874], [-0.003, 10.063, 10.874], [2.177, 13.845, 10.903], [0.016, 2.524, 10.965], [2.186, 6.282, 10.901], [0.002, 7.536, 12.627], [2.168, 11.333, 12.627], [-2.187, 11.349, 12.682], [2.171, 3.77, 12.714], [4.374, 7.529, 12.682], [4.335, 10.076, 13.448], [-0.0, 10.041, 13.451], [2.171, 13.837, 13.483], [0.02, 2.527, 13.596], [2.173, 6.284, 13.48], [2.21, 8.783, 14.452], [4.353, 12.62, 14.451], [0.055, 12.485, 14.55], [4.348, 5.03, 14.607], [-0.057, 5.122, 14.54], [7.499, 6.859, 18.415], [10.708, 8.718, 17.065], [8.727, 12.503, 16.927], [7.044, 15.766, 16.971], [6.281, 9.518, 16.964], [10.844, 16.393, 16.931], [6.732, 3.985, 19.713], [10.326, 6.16, 19.757], [8.36, 9.614, 19.78], [7.022, 12.764, 19.583], [11.191, 11.379, 19.714], [10.205, 14.8, 19.558], [7.7, 6.942, 22.565], [10.967, 8.829, 22.565], [9.152, 11.973, 22.565], [7.337, 15.117, 22.565], [5.884, 10.087, 22.565], [10.604, 17.004, 22.565], [6.974, 4.427, 25.181], [10.241, 6.313, 25.181], [8.426, 9.458, 25.181], [6.61, 12.602, 25.181], [11.694, 11.344, 25.181], [9.878, 14.488, 25.181]]}, "structure_relaxed_by_DFT": {"cell_angstrom": [[6.535, 3.773, 0.0], [-2.178, 11.319, 0.0], [0.0, 0.0, 30.681]], "elements": ["F", "F", "F", "F", "F", "Ba", "Ba", "Ba", "Ba", "Ba", "F", "F", "F", "F", "F", "F", "F", "F", "F", "F", "Ba", "Ba", "Ba", "Ba", "Ba", "F", "F", "F", "F", "F", "F", "F", "F", "F", "F", "Ba", "Ba", "Ba", "Ba", "Ba", "F", "F", "F", "F", "F", "La", "La", "La", "La", "La", "La", "La", "La", "La", "La", "La", "La", "La", "La", "La", "La", "La", "La", "La", "La", "La", "La", "La", "La"], "positions_angstrom": [[4.362, 10.062, 5.5], [0.006, 10.062, 5.5], [2.184, 13.835, 5.5], [0.006, 2.515, 5.5], [2.184, 6.288, 5.5], [2.18, 8.804, 6.322], [4.359, 12.577, 6.322], [0.002, 12.577, 6.322], [4.359, 5.03, 6.322], [0.002, 5.03, 6.322], [0.006, 7.547, 7.232], [2.184, 11.32, 7.232], [-2.172, 11.32, 7.232], [2.184, 3.774, 7.232], [4.363, 7.547, 7.232], [2.18, 8.805, 8.972], [4.358, 12.578, 8.972], [2.18, 1.259, 8.972], [4.358, 5.032, 8.972], [0.002, 5.032, 8.972], [0.0, 7.546, 9.886], [2.178, 11.319, 9.886], [0.0, 0.0, 9.886], [2.178, 3.773, 9.886], [4.357, 7.546, 9.886], [4.352, 10.064, 10.779], [-0.0, 10.055, 10.785], [2.177, 13.842, 10.796], [0.008, 2.52, 10.837], [2.185, 6.284, 10.797], [0.011, 7.536, 12.538], [2.172, 11.328, 12.536], [-2.173, 11.347, 12.587], [2.163, 3.763, 12.587], [4.388, 7.535, 12.584], [4.332, 10.097, 13.41], [0.018, 10.018, 13.419], [2.159, 13.851, 13.443], [0.03, 2.533, 13.574], [2.192, 6.26, 13.439], [2.25, 8.743, 14.346], [4.337, 12.654, 14.34], [0.081, 12.459, 14.378], [4.366, 5.033, 14.442], [-0.051, 5.175, 14.378], [7.611, 6.928, 17.66], [10.781, 8.738, 16.939], [8.896, 12.422, 16.839], [7.143, 15.694, 16.825], [6.284, 9.697, 16.822], [10.778, 16.527, 16.838], [6.817, 4.261, 19.599], [10.277, 6.291, 19.703], [8.409, 9.573, 19.693], [6.562, 12.581, 19.776], [11.483, 11.357, 19.612], [9.803, 14.51, 19.781], [7.646, 6.946, 22.201], [10.913, 8.832, 22.201], [9.098, 11.976, 22.201], [7.283, 15.121, 22.201], [5.83, 10.09, 22.201], [10.55, 17.007, 22.201], [6.92, 4.43, 24.816], [10.187, 6.317, 24.816], [8.372, 9.461, 24.816], [6.556, 12.605, 24.816], [11.64, 11.348, 24.816], [9.824, 14.492, 24.816]]}, "notes_on_the_results": {"warnings": ["The ceramic's top, from which the height is taken, is at its highest F, and 0.20 Å above the bare face's. Of the atoms in its outer 1 Å, 5 of 5 F have risen by 0.10 to 0.20 Å and 1 of 5 Ba has risen by 0.14 Å. The rest have kept their heights within 0.1 Å."]}, "run_times": ["search of a film's placings with PET-MAD (69 atoms): 73 s on 16 vCPUs (AMD EPYC).", "r²SCAN+rVV10 relaxation of a slab, 5 runs (24 to 69 atoms): 47 to 504 s each on 16 vCPUs (AMD EPYC, Intel Xeon).", "r²SCAN+rVV10 levels of a slab (69 atoms): 65 s on 16 vCPUs (AMD EPYC)."]}